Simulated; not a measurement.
{"formula": "Ca2Mn2C2N", "space_group": "C2/m", "property": "orbital make-up of the electronic states", "method": {"name": "r²SCAN, with Löwdin's projections of the states", "program": "our DFT code", "known_error": "In our tests on 61 crystals, our DFT code and VASP agreed within 0.05 eV on a centre and 1 point on a share nine times in ten, but another choice of orbitals often changes a share by 10 to 60% of itself, and typically moves a centre by 0.1 eV, or by 0.3 for an early metal's d and 0.7 for a metal's p."}, "notes": ["Our DFT code projects the states on free atoms' orbitals, made orthogonal by Löwdin's method, and our own script averages over energy, so counts and shares are approximate.", "A shell's centre is the mean energy of the middle 80% of its filled states, over all its element's atoms, and its marks are the means around their 10% and 90% points. Its count includes its share of the bonds, so a formally empty shell has one too.", "What a shell has below the lowest energy that is counted, as in the 2s bands of N, O and F, is left out, so its count can be short.", "Energies are from the Fermi level, and states are counted down to −12 eV. A shell may have gaps between its marks, so its centre is a mean and needn't be a level. Weight in a distant band can pull a mark far out, and the centre too.", "Densities of states are of both spins, and are converged to about 5%, except beside narrow peaks and in dips. Those at the Fermi level are averaged over about 0.1 eV, so beside a steep edge they take in its tail.", "The rest of the states lies in shells that aren't named, such as most elements' outer s, or in no orbital, as between the atoms. Most metals' empty p shells aren't projected on, so their neighbours' counts and shares take in part of that weight.", "The empty d shell of Ca is projected on for the shares, and not for the counts.", "The d shell of Ca is wide enough to take in part of the neighbours' states, so its weight at the Fermi level can be too high.", "The remaining notes are on the crystal's structure and ground state.", "r²SCAN can give a metal moments that are too large, or that the real one lacks, and can choose the wrong order."], "values": {"filled_shells": {"Mn 3d": {"electrons_per_atom": 5.6, "centre_eV": -3.06, "lower_mark_eV": -5.7, "upper_mark_eV": -0.8}, "C 2p": {"electrons_per_atom": 3.6, "centre_eV": -3.71, "lower_mark_eV": -5.3, "upper_mark_eV": -1.8}, "N 2p": {"electrons_per_atom": 4.5, "centre_eV": -4.41, "lower_mark_eV": -5.7, "upper_mark_eV": -1.9}}, "states_at_the_fermi_level_per_eV_per_atom": 0.14, "mean_states_per_eV_per_atom_in_ranges_from_the_fermi_level": {"−1.5 to 0 eV": 0.49, "−0.3 to 0 eV": 0.23, "0 to 0.3 eV": 0.2, "0 to 1.5 eV": 0.5}, "shares_at_the_fermi_level_percent": {"Mn 3d": 50, "C 2p": 21, "Ca 3d": 18, "N 2p": 3, "the rest": 7}, "states_at_the_fermi_level_per_eV_per_atom_of_its_element": {"Ca 3d": 0.09, "Mn 3d": 0.24, "C 2p": 0.1, "N 2p": 0.028}}, "structure": {"cell": {"a": 10.222, "b": 3.439, "c": 5.63, "beta": 106.9}, "sites": [["Ca", "4i", 0.4009, 0, 0.696], ["Mn", "4i", 0.1573, 0, 0.9047], ["C", "4i", 0.3091, 0, 0.2175], ["N", "2a", 0, 0, 0]], "relaxed_in": "r²SCAN", "starting_structure": "a calculated one, made by putting other elements into a structure from the Materials Project or the Crystallography Open Database and relaxing it with the learned potential PET-OMat"}, "ground_state": {"method": "r²SCAN", "program": "our DFT code", "energy_above_hull_meV_per_atom": 68, "magnetic_order": "antiferromagnetic"}, "notes_on_the_results": {"notes": ["Within 1.5 eV of the Fermi level the density of states, per eV and atom and averaged over about 0.1 eV, is highest (0.95) at −0.90 eV. It stays above half of that from −1.08 to −0.73 eV. Within 1.5 eV of the Fermi level it is lowest (0.13) at +0.05 eV."]}, "run_times": {"this_property": ["Our DFT code, r²SCAN single point with density of states, 2 runs (14 atoms, 280 k-points, 1,596-point k-mesh for the density of states, spin-polarised): 82 to 96 s each on 16 vCPUs (AMD EPYC).", "Of these, the runs added for the analysis of the shells (methods run: r²SCAN) used 22 vCPU-minutes.", "Of these, the runs added for the analysis of the Fermi level (methods run: r²SCAN) used 26 vCPU-minutes.", "A calculation may also rest on runs that weren't added for it."]}}